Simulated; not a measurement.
{"formula": "C14H12N2O3", "space_group": "P-1", "property": "orbital make-up of the electronic states", "method": {"name": "r²SCAN+rVV10, with Löwdin's projections of the states", "program": "our DFT code", "known_error": "In our tests on 61 crystals, our DFT code and VASP agreed within 0.05 eV on a centre and 1 point on a share nine times in ten, but another choice of orbitals often changes a share by 10 to 60% of itself, and typically moves a centre by 0.1 eV, or by 0.3 for an early metal's d and 0.7 for a metal's p."}, "notes": ["Our DFT code projects the states on free atoms' orbitals, made orthogonal by Löwdin's method, and our own script averages over energy, so counts and shares are approximate.", "A shell's centre is the mean energy of the middle 80% of its filled states, over all its element's atoms, and its marks are the means around their 10% and 90% points. Its count includes its share of the bonds, so a formally empty shell has one too.", "Energies are from the valence-band top, and states are counted down to −12 eV. A shell may have gaps between its marks, so its centre is a mean and needn't be a level. Weight in a distant band can pull a mark far out, and the centre too.", "The shares of the highest filled and the lowest empty state are means over any states that are degenerate with them. Those within 0.3 eV can differ, since a flatter band nearby can outweigh that state.", "The rest of the states lies in shells that aren't named, such as most elements' outer s, or in no orbital, as between the atoms.", "The remaining notes are on the crystal's structure and ground state.", "In a crystal of molecules, the gap in r²SCAN+rVV10 was typically 35 to 45% narrower than by G₀W₀ in our tests."], "caution": "Some of these results are doubtful; see the notes after them.", "structure": {"cell": {"a": 5.703, "b": 7.66, "c": 13.351, "alpha": 90.18, "beta": 100.6, "gamma": 108.01}, "sites": [["C", "2i", -0.0013, 0.2224, 0.4833], ["C", "2i", 0.0162, 0.3255, 0.5802], ["C", "2i", 0.042, 0.4974, 0.7674], ["C", "2i", 0.0466, 0.5962, 0.8646], ["C", "2i", 0.1881, 0.6158, 0.2871], ["C", "2i", 0.2014, 0.7044, 0.3794], ["C", "2i", 0.2296, 0.8564, 0.0512], ["C", "2i", 0.2273, 0.1629, 0.3637], ["C", "2i", 0.2449, 0.4445, 0.6326], ["C", "2i", 0.2591, 0.5274, 0.7271], ["C", "2i", 0.3207, 0.1567, 0.8424], ["C", "2i", 0.3431, 0.7287, 0.0258], ["C", "2i", 0.3572, 0.9841, 0.1321], ["C", "2i", 0.4119, 0.02, 0.8136], ["H", "2i", 0.049, 0.8536, 0.0077], ["H", "2i", 0.0893, 0.0267, 0.3568], ["H", "2i", 0.1875, 0.237, 0.2963], ["H", "2i", 0.1441, 0.1686, 0.801], ["H", "2i", 0.2754, 0.0872, 0.1514], ["H", "2i", 0.3547, 0.6359, 0.2549], ["H", "2i", 0.3457, 0.5161, 0.9321], ["H", "2i", 0.3781, 0.7978, 0.4205], ["H", "2i", 0.3082, 0.9246, 0.7488], ["H", "2i", 0.411, 0.4702, 0.5995], ["H", "2i", 0.4167, 0.1535, 0.3747], ["H", "2i", 0.4387, 0.6146, 0.7694], ["O", "2i", 0.1183, 0.335, 0.1284], ["O", "2i", 0.1928, 0.8909, 0.5619], ["O", "2i", 0.2194, 0.2647, 0.4532], ["N", "2i", 0.2486, 0.6067, 0.9399], ["N", "2i", 0.4394, 0.2813, 0.9202]], "relaxed_in": "r²SCAN+rVV10", "starting_structure": "a measured one from the Crystallography Open Database"}, "values": {"filled_shells": {"C 2p": {"electrons_per_atom": 2.7, "centre_eV": -4.85, "lower_mark_eV": -9.5, "upper_mark_eV": -1.0}, "H 1s": {"electrons_per_atom": 0.7, "centre_eV": -5.66, "lower_mark_eV": -9.8, "upper_mark_eV": -2.7}, "O 2p": {"electrons_per_atom": 4.5, "centre_eV": -3.48, "lower_mark_eV": -7.2, "upper_mark_eV": -0.8}, "N 2p": {"electrons_per_atom": 3.7, "centre_eV": -4.56, "lower_mark_eV": -10.1, "upper_mark_eV": -0.6}}, "shares_within_0.3_eV_of_the_valence_band_top_percent": {"C 2p": 60, "N 2p": 28, "O 2p": 10, "the rest": 1}, "shares_within_0.3_eV_of_the_conduction_band_bottom_percent": {"C 2p": 74, "O 2p": 18, "N 2p": 3, "H 1s": 1, "the rest": 4}, "shares_of_the_highest_filled_state_percent": {"C 2p": 65, "N 2p": 24, "O 2p": 10, "the rest": 1}, "shares_of_the_lowest_empty_state_percent": {"C 2p": 77, "O 2p": 17, "N 2p": 2, "the rest": 4}}, "ground_state": {"method": "r²SCAN+rVV10", "program": "our DFT code", "energy_above_hull_meV_per_atom": 198, "magnetic_order": "none"}, "notes_on_the_results": {"notes": ["What a shell has below the lowest energy that is counted, as in the 2s bands of N, O and F, is left out, so its count can be short. That limit may run through a band here, so the marks and centres of N 2p may depend on it.", "The remaining notes are on the crystal's structure and ground state.", "Its volume ends 5% smaller than in the measured structure from which it began. The calculation leaves out thermal and zero-point expansion."]}, "run_times": {"this_property": ["Our DFT code, r²SCAN+rVV10 single point with density of states (62 atoms, 60 k-points, 440-point k-mesh for the density of states): 3.3 min on 16 vCPUs (Intel Xeon)."]}}